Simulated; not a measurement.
{"formula": "Na10Be4Si4O17", "space_group": "P-43m", "property": "refractive index and optical absorption", "method": {"name": "r²SCAN by independent particles, moved to HSE06's gap, without excitons, local fields, phonons or spin–orbit coupling", "program": "dft", "known_error": "In our tests on 54 crystals with direct gaps over 1.2 eV, it missed the refractive index measured below the gap by 3% on average, while Abbe numbers were about a quarter too high, and absorption near the edge was often only half the measured."}, "notes": ["The remaining notes are on the crystal's structure and ground state.", "The gap in r²SCAN is typically 20 to 30% too narrow, by our tests."], "values": {"refractive_index_at_long_wavelengths": 1.56, "electronic_permittivity": 2.42, "refractive_index_at_589_nm": 1.57, "abbe_number": 69, "onset_of_direct_absorption_at_1_per_μm_eV": 6.95, "onset_above_band_gap_eV": 1.06, "onset_of_direct_absorption_at_10_per_μm_eV": 7.4, "direct_absorption_at_589_nm_per_μm": 0, "efficiency_of_an_ideal_solar_cell_0.5_μm_thick_by_direct_absorption_percent": 0.0}, "structure": {"cell": {"a": 7.254}, "sites": [["Na", "3c", 0, 0.5, 0.5], ["Na", "3d", 0.5, 0, 0], ["Na", "4e", 0.3403, 0.3403, 0.3403], ["Be", "4e", 0.1331, 0.1331, 0.1331], ["Si", "4e", 0.7794, 0.7794, 0.7794], ["O", "1a", 0, 0, 0], ["O", "4e", 0.6526, 0.6526, 0.6526], ["O", "12i", 0.2612, 0.2612, 0.0001]], "relaxed_in": "r²SCAN", "starting_structure": "a calculated one from the Materials Project"}, "ground_state": {"method": "r²SCAN", "program": "dft", "energy_above_hull_meV_per_atom": 3, "magnetic_order": "none"}, "notes_on_the_results": {"notes": ["Every transition is moved up by 1.02 eV, which makes the least direct gap 6.32 eV, as in HSE06. The band gap in HSE06 is 5.88 eV, and without phonons nothing is absorbed between the two.", "The transition across r²SCAN's least direct gap, at Γ, is forbidden or nearly so: its Kane energy 2|p|²/m is under 0.01 eV. The first transition at that point whose mean Kane energy is 1 eV or more lies 0.64 eV higher.", "Direct absorption that is under 1 per μm, but can still matter in a thick piece, begins at the least direct gap of 6.32 eV.", "Up to 13 eV, the mean ε₂, smoothed, has a peak of 1.9 at 10.9 eV.", "The onsets share the error of HSE06's gap. In our tests on crystals other than halides to which it gave 4 to 6 eV, HSE06 missed 14 measured band gaps by 0.4 eV on average, nearly always too narrow, and 28 edges of absorption by as much, either way."]}, "run_times": {"this_property": ["HSE06 single point with band energies (35 atoms, 3×3×3 k-mesh, bands at 3 k-points): 40 s on 16 vCPUs (AMD EPYC).", "r²SCAN single point with independent-particle optics, 2 runs (35 atoms, 54 k-points): 30 s (1 k-point for the optics, 60 empty bands) and 7.2 min (90 empty bands) on 4 vCPUs (AMD EPYC).", "Together these used 42 vCPU-minutes."]}}